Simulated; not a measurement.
{"formula": "Ti4NbIr3", "space_group": "Pmmm", "property": "plasma frequency and Fermi velocity", "method": {"name": "r²SCAN", "program": "The DFT code and BoltzTraP2 26.3.1", "known_error": "In our tests on 28 metals, its plasma frequencies missed the measured ones by 13% in the median and were mostly too high, most of all in the magnets Fe and FeSn, at 1.7 and 2.6 times the measured."}, "notes": ["BoltzTraP2 interpolated the bands from 5040 irreducible k-points. The sums over the Fermi surface are at 300 K, without spin–orbit coupling. The plasma frequency is Drude's, unscreened. All electrons are taken to have one mean free path λ, which isn't calculated. Correlations that make electrons heavier are left out."], "values": {"plasma_frequency_eV": 3.76, "rms_fermi_velocity_1e5_m_per_s": 3.76, "resistivity_times_mean_free_path_1e-16_ohm_m2": 14.0, "lowest_plasma_frequency_eV": 2.7, "highest_plasma_frequency_eV": 5.05, "resistivity_times_mean_free_path_along_best_axis_1e-16_ohm_m2": 7.66, "resistivity_times_mean_free_path_along_worst_axis_1e-16_ohm_m2": 29.4}, "structure": {"cell": {"a": 3.142, "b": 4.394, "c": 8.837}, "sites": [["Ti", "1a", 0, 0, 0], ["Ti", "1c", 0, 0, 0.5], ["Ti", "2r", 0, 0.5, 0.2521], ["Nb", "1f", 0.5, 0.5, 0], ["Ir", "1h", 0.5, 0.5, 0.5], ["Ir", "2s", 0.5, 0, 0.2585]], "relaxed_in": "r²SCAN", "starting_structure": "a calculated one from the Alexandria database"}, "ground_state": {"method": "r²SCAN", "program": "dft", "energy_above_hull_meV_per_atom": 20, "magnetic_order": "none"}, "notes_on_the_results": {"notes": ["The plasma frequency is 5.05 eV along a, 3.11 along b and 2.70 along c, with a root mean square of 3.76. On their own k-mesh, these sums have 0.59 states per eV and atom at the Fermi level.", "The resistivity times λ is 7.66 × 10⁻¹⁶ Ω m² along a, 20.3 along b and 29.4 along c, with a harmonic mean of 14.0."]}, "run_times": {"this_property": ["r²SCAN single point with band energies (8 atoms, 378 k-points, bands at 115 k-points): 21 s on 4 vCPUs (AMD EPYC).", "r²SCAN single point with band energies, 12 runs (8 atoms, 378 k-points): from 9 s (bands at 288 k-points) to 17 s (bands at 1,260 k-points) on 16 vCPUs (AMD EPYC), summing to 2.6 min.", "BoltzTraP2, band interpolation and Boltzmann transport, 4 runs (8 atoms, 8 bands): from 4 s (115 irreducible k-points) to 19 s (1,920 irreducible k-points) on 4 vCPUs (AMD EPYC), summing to 35 s.", "BoltzTraP2, band interpolation and Boltzmann transport (8 atoms, 8 bands, 5,040 irreducible k-points): 2.6 min on 32 vCPUs (AMD EPYC).", "Together these used 2.2 vCPU-hours."]}}